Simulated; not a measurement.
{"formula": "LaSc5Mg4", "space_group": "P4/mmm", "property": "a calculation that gave no result", "of": {"calculation": "the spins' linear response", "settings": {"transition": "Néel", "functional": "r2SCAN"}}, "method": {"name": "the spins' linear response, for the crystal as relaxed in r²SCAN", "program": "dft"}, "notes": ["The remaining notes are on the crystal's structure and ground state.", "r²SCAN can give a metal moments that are too large, or that the real one lacks, and can choose the wrong order."], "structure": {"cell": {"a": 3.59, "c": 19.328}, "sites": [["La", "1a", 0, 0, 0], ["Sc", "1d", 0.5, 0.5, 0.5], ["Sc", "2h", 0.5, 0.5, 0.1248], ["Sc", "2h", 0.5, 0.5, 0.3138], ["Mg", "2g", 0, 0, 0.2198], ["Mg", "2g", 0, 0, 0.4067]], "relaxed_in": "r²SCAN", "starting_structure": "a calculated one from the Alexandria database"}, "ground_state": {"method": "r²SCAN", "program": "dft", "energy_above_hull_meV_per_atom": 54, "magnetic_order": "antiferromagnetic"}, "notes_on_the_results": {"notes": ["The calculation in r²SCAN gave no ordering temperature. The order doesn't hold on the finer mesh, since some of its spins turn over, so there are no values."]}, "run_times": {"this_calculation": ["r²SCAN single point (20 atoms, 64 k-points, spin-polarised, light settings): 37 s on 4 vCPUs (AMD EPYC).", "r²SCAN single point with exchange couplings (20 atoms, 196 k-points, spin-polarised): 44 min on 16 vCPUs (AMD EPYC).", "Together these used 12 vCPU-hours."]}}